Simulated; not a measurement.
{"formula": "GaSe2", "space_group": "P-1", "property": "orbital make-up of the electronic states", "method": {"name": "r²SCAN+rVV10, with Löwdin's projections of the states", "program": "our DFT code", "known_error": "In our tests on 61 crystals, our DFT code and VASP agreed within 0.05 eV on a centre and 1 point on a share nine times in ten, but another choice of orbitals often changes a share by 10 to 60% of itself, and typically moves a centre by 0.1 eV, or by 0.3 for an early metal's d and 0.7 for a metal's p."}, "notes": ["Our DFT code projects the states on free atoms' orbitals, made orthogonal by Löwdin's method, and our own script averages over energy, so counts and shares are approximate.", "A shell's centre is the mean energy of the middle 80% of its filled states, over all its element's atoms, and its marks are the means around their 10% and 90% points. Its count includes its share of the bonds, so a formally empty shell has one too.", "Energies are from the valence-band top, and states are counted down to −17 eV. A shell may have gaps between its marks, so its centre is a mean and needn't be a level. Weight in a distant band can pull a mark far out, and the centre too.", "The shares of the highest filled and the lowest empty state are means over any states that are degenerate with them. Those within 0.3 eV can differ, since a flatter band nearby can outweigh that state.", "The rest of the states lies in shells that aren't named, such as most elements' outer s, or in no orbital, as between the atoms.", "These states are calculated without spin–orbit coupling, which would split Se 4p."], "caution": "The crystal's structure or ground state is in some doubt; see the notes after the results.", "structure": {"cell": {"a": 3.874, "b": 5.963, "c": 7.444, "alpha": 112.6, "beta": 100.64, "gamma": 91.3}, "sites": [["Ga", "2i", 0.1842, 0.3622, 0.3104], ["Se", "2i", 0.0975, 0.3033, 0.9743], ["Se", "2i", 0.2774, 0.7881, 0.5628]], "relaxed_in": "r²SCAN+rVV10", "starting_structure": "a calculated one from the Alexandria database"}, "values": {"filled_shells": {"Ga 4s": {"electrons_per_atom": 1.0, "centre_eV": -7.59, "lower_mark_eV": -14.3, "upper_mark_eV": -4.7}, "Ga 4p": {"electrons_per_atom": 1.7, "centre_eV": null, "lower_mark_eV": null, "upper_mark_eV": -2.2}, "Se 4p": {"electrons_per_atom": 4.3, "centre_eV": -3.17, "lower_mark_eV": -6.3, "upper_mark_eV": -0.9}}, "shares_within_0.3_eV_of_the_valence_band_top_percent": {"Se 4p": 95, "Ga 4p": 3, "the rest": 2}, "shares_within_0.3_eV_of_the_conduction_band_bottom_percent": {"Se 4p": 57, "Ga 4s": 15, "Ga 4p": 15, "the rest": 13}, "shares_of_the_highest_filled_state_percent": {"Se 4p": 98, "Ga 4p": 1, "the rest": 1}, "shares_of_the_lowest_empty_state_percent": {"Se 4p": 62, "Ga 4p": 15, "Ga 4s": 8, "the rest": 14}}, "ground_state": {"method": "r²SCAN+rVV10", "program": "our DFT code", "energy_above_hull_meV_per_atom": 98, "magnetic_order": "none"}, "notes_on_the_results": {"notes": ["Part of Ga 4p lies far down, among the s bands, which pull its lower mark down to −14.2 eV, and can pull its centre too, which comes out at −6.38 eV, so neither is given as a value.", "The remaining notes are on the crystal's structure and ground state.", "At its size, the gap in r²SCAN+rVV10 is typically 20 to 40% too narrow, by our tests, and can be under half the real one."]}, "run_times": {"this_property": ["Our DFT code, r²SCAN+rVV10 single point with density of states (6 atoms, 240 k-points, 1,350-point k-mesh for the density of states): 30 s on 16 vCPUs (AMD EPYC)."]}}